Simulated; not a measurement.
{"material": "amorphous B₆₃Ca₃₇ oxynitride with 24% N", "nominal_atomic_percent": {"B": 28.98, "Ca": 17.02, "N": 12.96, "O": 41.04}, "how_its_cells_were_made": "The learned potential PET-MAD-S 1.6 cooled 6 melts of about 100 atoms (starting temperature 2500 to 3100 K) at 68 to 86 K/ps, with its pressure corrected to DFT's, to 45% of their starting temperature, and then to 300 K in a few ps. VASP, in r²SCAN+rVV10 without spin, then relaxed each glass's atoms and volume at 0 K. Springs kept the hot anions from pairing. So fast a quench leaves more disorder than a real glass has, and the composition may really crystallise or unmix.", "caution": "Some of these results are doubtful; see the notes after them.", "cell": "Number 6 of 6. One cell's values scatter about the glass's.", "atoms_in_the_cell": {"B": 29, "Ca": 17, "N": 13, "O": 41}, "structure": {"method": "A learned potential's quench, last relaxed in r²SCAN+rVV10 by our DFT code.", "cubic_cell_side_angstrom": 10.593, "positions_angstrom": {"B": [[0.04, 0.86, 8.17], [0.74, 7.35, 0.66], [9.78, 9.24, 7.66], [9.52, 6.93, 8.31], [7.02, 4.61, 9.38], [0.06, 8.85, 4.36], [2.9, 2.82, 5.75], [5.81, 9.94, 8.82], [5.3, 5.2, 2.89], [4.42, 0.16, 10.4], [10.29, 0.04, 5.9], [9.9, 6.53, 5.03], [9.61, 7.75, 2.26], [1.48, 2.66, 7.85], [5.33, 1.85, 5.38], [7.64, 0.43, 2.04], [1.14, 4.17, 0.71], [1.02, 2.67, 2.45], [3.08, 8.03, 6.32], [3.49, 4.73, 0.1], [7.58, 1.02, 4.41], [2.11, 0.63, 1.19], [4.62, 6.18, 6.75], [8.0, 7.43, 4.13], [2.77, 7.49, 1.66], [10.0, 4.46, 7.67], [3.91, 9.65, 1.94], [7.24, 3.74, 2.97], [5.52, 0.35, 3.25]], "Ca": [[5.83, 2.58, 0.72], [9.53, 4.87, 2.36], [8.99, 2.5, 10.56], [4.98, 7.72, 3.82], [10.41, 0.4, 2.61], [3.55, 3.13, 3.12], [2.33, 9.6, 9.27], [6.91, 4.69, 6.01], [10.1, 3.1, 5.18], [4.77, 2.98, 8.19], [7.85, 1.73, 7.47], [7.24, 8.43, 6.57], [5.54, 7.07, 0.21], [2.04, 5.92, 4.15], [1.92, 5.97, 8.71], [9.76, 9.52, 10.31], [2.83, 10.4, 5.04]], "N": [[3.87, 8.22, 1.69], [0.42, 10.15, 4.8], [4.4, 10.13, 3.2], [1.91, 1.6, 2.21], [5.08, 9.52, 9.86], [6.98, 3.28, 9.34], [6.12, 1.02, 4.41], [10.12, 5.79, 8.15], [3.92, 1.99, 5.19], [9.94, 7.48, 0.96], [3.46, 0.0, 0.88], [9.05, 8.19, 8.29], [1.63, 6.82, 1.73]], "O": [[9.28, 9.77, 6.49], [8.2, 0.4, 3.3], [8.95, 3.89, 7.05], [4.13, 5.42, 3.56], [3.92, 5.77, 9.96], [4.84, 4.92, 7.12], [6.01, 6.16, 2.28], [10.43, 5.39, 4.62], [0.25, 9.9, 8.25], [1.49, 4.0, 2.09], [6.54, 10.24, 7.83], [8.41, 1.5, 5.32], [10.25, 8.74, 3.03], [2.69, 2.72, 7.19], [0.65, 3.75, 7.72], [9.47, 1.1, 8.9], [7.01, 5.88, 9.43], [1.03, 0.01, 0.57], [8.46, 0.38, 0.98], [2.05, 3.56, 4.99], [2.13, 4.37, 10.37], [0.01, 1.14, 6.66], [0.1, 7.68, 5.12], [1.24, 1.55, 8.62], [7.11, 8.38, 4.27], [5.81, 3.85, 3.04], [7.97, 4.15, 4.02], [8.62, 7.04, 2.95], [7.77, 3.33, 1.78], [6.03, 2.51, 6.36], [8.51, 6.74, 5.28], [3.31, 6.75, 6.95], [10.45, 4.1, 0.38], [10.37, 2.63, 2.98], [2.95, 9.14, 7.06], [4.61, 1.35, 9.76], [1.25, 7.73, 10.01], [5.59, 6.93, 6.14], [4.17, 3.97, 0.96], [6.26, 0.55, 1.99], [2.99, 8.0, 4.96]]}}, "density": {"method": "The volume that VASP's r²SCAN+rVV10 gave after the learned potential's quench.", "known_error": "It was 4% from the measured density (root mean square) in 45 oxide glasses and dense films.", "g_per_cm3": 2.56}, "thermal_conductivity": {"method": "Calculated by the harmonic theory of Allen and Feldman, in r²SCAN+rVV10 without spin, by our plane-wave PAW DFT code. That relaxed the cell's atoms again at its volume, to 0.003 eV/Å, and found its force constants by perturbation theory, at 500 eV and Γ. They were interpolated to 4×4×4 wavevectors, with the long-ranged forces of the Born charges. A mode's diffusivity sums its couplings to the others by the heat flux, and we gave that sum's delta function a Gaussian's standard deviation of 1.5 meV, which is four spacings of the lower half of the modes. The modes have Bose–Einstein statistics, and the structure is frozen at every temperature. Anharmonicity, the long free paths of sound waves, any electrons' heat and a film's interfaces are left out.", "known_error": "It usually reads low, and it failed its check on films. For about 55 bulk oxide glasses at room temperature, it gave a median 0.8 of the measured value, and 0.65 to 1.1 for eight in ten. About a quarter of those were measured as diffusivities, which we multiplied by our own heat capacities. For 19 oxide and nitride films the median was 0.8 too, but that range was 0.5 to 1.6, and it predicted the changes between one laboratory's films no better than assuming none. In–Zn and In–Ga–Zn oxides read 0.45 to 0.75, and no oxide of Hf or Zr could be checked. Other temperatures are nearly unchecked, and the cold values can be much lower still, as Si₃N₄'s was at 100 K.", "at_300_k_w_per_m_k": 0.706, "along_x_y_and_z_at_300_k_w_per_m_k": [0.73, 0.714, 0.672], "by_temperature_w_per_m_k": {"100 K": 0.414, "150 K": 0.542, "200 K": 0.618, "250 K": 0.669, "300 K": 0.706, "400 K": 0.758, "500 K": 0.793, "600 K": 0.818}}, "dielectric_response": {"method": "Perturbation theory in r²SCAN+rVV10 by our DFT code, on a shifted 2×2×2 mesh, with the ions' part from the harmonic modes at Γ. One soft mode can dominate that part in a cell.", "known_error": "These weren't themselves checked against measurements. In 356 oxide cells both constants were a median 2% above those of a method in VASP, whose static constant erred by about 25% against measured oxides. That one was 1.6 to 1.8 times too high for five of nine films with much La or Zr, and only 0.4 to 0.6 of the four highest measured constants, those of Nb₂O₅, SrTa₂O₆, LaLuO₃ and a bismuth borate.", "electronic_dielectric_constant": 2.95, "static_dielectric_constant": 7.96, "mean_born_charges_e": {"B": 2.04, "Ca": 2.38, "N": -2.06, "O": -1.78}}, "notes_on_the_results": {"caution": ["In this cell, as last relaxed in r²SCAN+rVV10 by our DFT code, boron has only two neighbours within 2 Å at 4 of 29 sites. The learned potential's fast quench often leaves such atoms, which a real glass needn't have. In r²SCAN+rVV10, cells with them typically have a harmonic mode at 1,800 to 2,100 cm⁻¹, which cells without them lack."]}, "run_times": ["r²SCAN+rVV10 relaxation, perturbation theory with a field and Allen–Feldman sums in our DFT code (100 atoms): 417 s on 16 vCPUs (AMD EPYC)."]}